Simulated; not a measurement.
{"formula": "Mg2PdZnGa", "space_group": "P2_1/m", "property": "plasma frequency and Fermi velocity", "method": {"name": "r²SCAN", "program": "The DFT code and BoltzTraP2 26.3.1", "known_error": "In our tests on 28 metals, its plasma frequencies missed the measured ones by 13% in the median and were mostly too high, most of all in the magnets Fe and FeSn, at 1.7 and 2.6 times the measured."}, "notes": ["BoltzTraP2 interpolated the bands from 2448 irreducible k-points. The sums over the Fermi surface are at 300 K, without spin–orbit coupling. The plasma frequency is Drude's, unscreened. All electrons are taken to have one mean free path λ, which isn't calculated. Correlations that make electrons heavier are left out."], "values": {"plasma_frequency_eV": 5.29, "rms_fermi_velocity_1e5_m_per_s": 8.35, "resistivity_times_mean_free_path_1e-16_ohm_m2": 15.6, "lowest_plasma_frequency_eV": 4.24, "highest_plasma_frequency_eV": 6.51, "resistivity_times_mean_free_path_along_best_axis_1e-16_ohm_m2": 10.6, "resistivity_times_mean_free_path_along_worst_axis_1e-16_ohm_m2": 23.1}, "structure": {"cell": {"a": 5.825, "b": 4.289, "c": 7.396, "beta": 113.37}, "sites": [["Mg", "2e", 0.0284, 0.25, 0.1907], ["Mg", "2e", 0.6044, 0.25, 0.4199], ["Pd", "2e", 0.6375, 0.25, 0.8082], ["Zn", "2e", 0.1068, 0.25, 0.6011], ["Ga", "2e", 0.3391, 0.25, 0.9829]], "relaxed_in": "r²SCAN", "starting_structure": "a calculated one from the Alexandria database"}, "ground_state": {"method": "r²SCAN", "program": "dft", "energy_above_hull_meV_per_atom": 59, "magnetic_order": "none"}, "notes_on_the_results": {"notes": ["The plasma frequency is 6.51 eV along b, 4.85 at 7° from a and 4.24 at 7° from the normal to the ab plane, with a root mean square of 5.29. On their own k-mesh, these sums have 0.26 states per eV and atom at the Fermi level.", "The resistivity times λ is 10.6 × 10⁻¹⁶ Ω m² along b, 18.2 at 10° from a and 23.1 at 10° from the normal to the ab plane, with a harmonic mean of 15.6."]}, "run_times": {"this_property": ["r²SCAN single point with band energies, 8 runs (10 atoms, 270 k-points): from 13 s (bands at 126 k-points) to 24 s (bands at 1,224 k-points) on 16 vCPUs (AMD EPYC), summing to 2.3 min.", "BoltzTraP2, band interpolation and Boltzmann transport, 4 runs (10 atoms, 7 bands): from 8 s (126 irreducible k-points) to 33 s (2,448 irreducible k-points) on 4 vCPUs (AMD EPYC), summing to 66 s.", "Together these used 41 vCPU-minutes."]}}